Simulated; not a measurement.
{"formula": "WO3", "space_group": "Pbcm", "property": "lattice thermal conductivity", "of": {"temperature_K": 300}, "method": {"name": "harmonic phonons by finite displacements in r²SCAN", "program": "Our DFT code for the forces and phonopy 4.13 for the interpolation, with our own scripts for the force constants and sums", "known_error": "In our tests of r²SCAN, 11 of 136 crystals with a measured structure had an imaginary mode, and in 7 crystals whose lowest mode was at 20i to 73i cm⁻¹, VASP's lay within 9 cm⁻¹ of it."}, "notes": ["Wavevectors q are in the reciprocal axes of the conventional cell.", "The values leave out spin–orbit coupling.", "The remaining notes are on the crystal's structure and ground state.", "The gap in r²SCAN is typically 20 to 30% too narrow, by our tests."], "caution": "Some of these results are doubtful; see the notes after them.", "structure": {"cell": {"a": 3.907, "b": 7.673, "c": 7.45}, "sites": [["W", "4d", 0.0608, 0.0298, 0.25], ["O", "4a", 0, 0, 0], ["O", "4d", 0.0076, 0.2598, 0.25], ["O", "4d", 0.4906, 0.5132, 0.25]], "relaxed_in": "r²SCAN", "starting_structure": "a calculated one from the Materials Project"}, "values": {"conductivity_W_per_m_K": null}, "ground_state": {"method": "r²SCAN", "program": "our DFT code", "energy_above_hull_meV_per_atom": 0, "magnetic_order": "none"}, "notes_on_the_results": {"notes": ["No conductivity was calculated, since the Boltzmann equation needs every phonon to be real.", "There are imaginary modes at 4 of the 8 wavevectors that were calculated. The lowest calculated mode is 59i cm⁻¹ at q = (1/2, 0, 0). It has 100% of its kinetic energy on O. O moves furthest. So the crystal would distort at 0 K, unless zero-point motion prevents it. Heat can make such a structure stable, which harmonic phonons can't show."]}, "run_times": {"this_property": ["Our DFT code, r²SCAN single point (16 atoms, 128 k-points): 18 s on 4 vCPUs (AMD EPYC).", "Our DFT code, r²SCAN single point, 68 runs: from 10 s (16 atoms, 128 k-points) to 59 s (32 atoms, 64 k-points) on 16 vCPUs, summing to 25 min.", "Our DFT code, r²SCAN DFPT permittivity and Born charges with their ground state (16 atoms, 72 k-points, further k-points of its own for the field's response): 56 s on 16 vCPUs (AMD EPYC).", "phonopy, phonon spectrum and thermal properties from given force constants (16 atoms): 3 s on 4 vCPUs (AMD EPYC).", "phonopy, phonon density of states from given force constants (16 atoms): 3 s on 4 vCPUs (AMD EPYC).", "Together these used 7.0 vCPU-hours."]}}